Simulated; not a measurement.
{"property": "binding energies and charge levels of a defect pair", "host": "monoclinic HfO₂", "formula": "HfO2", "space_group": "P2_1/c", "defect": "Mg on a site of Hf next to an interstitial Cu", "symbol": "Mg_Hf–Cu_i", "method": "The defects' values and the gaps are calculated by DFT, and not measured. The main ones are the hybrid HSE06's, with PBE0's and r²SCAN's beside them where those were obtained. The program is the DFT code, a plane-wave PAW code, at 420 eV, with one mean-value k-point in each supercell. In every functional the cell is held at r²SCAN's lattice, and the host's sites and the distances between them are r²SCAN's. At each charge r²SCAN relaxed many starts in the small cell (sites, bonds made or broken, spins and random moves), and the best of those in the main cell. HSE06 then relaxed the best few at the charges that might be stable, with further starts where a carrier might settle on one atom. PBE0, whose gap is wider, relaxed HSE06's lowest states again. Charged cells have Kumagai and Oba's correction (Phys. Rev. B 89, 195205), by our own code, with the static permittivity. Band edges are the perfect crystal's in the same functional, a hybrid's from a coarse mesh plus r²SCAN's change to a fine one, and they aren't shifted to the measured gap. As a check of the size, r²SCAN's lowest structures were relaxed again in the large cell. There is no spin–orbit coupling, dispersion term or vibrational energy. Each run's spin is collinear and fixed. Open shells with no net spin were tried only on dangling bonds in a covalent crystal, or where some moments had turned over by themselves. Holes on separate anions were mostly tried only with parallel spins, so their net spin is undecided.", "known_error": "Against 60 measured levels of pairs, most of them in Si and none a deep one in an oxide, this method's HSE06 missed by 0.09 eV on average and by at most 0.42, so close levels or spins may be in the wrong order, and 14 of the 60 came out metastable or at or beyond a band's edge. Against 18 measured binding energies HSE06 missed by 0.21 eV on average and by at most 0.74, nearly always binding too strongly. Other functionals' values weren't checked against measurements. Levels in wide-gap oxides and nitrides are probably less sure, since they move with the share of exact exchange. The large cell moved about 95% of r²SCAN's levels and bindings by 0.09 eV or less, though it tends to move a layered host's further. Searching 61 defects again, with three times the random moves, found a lower state in HSE06 for 5 of them, by 0.2 to 0.5 eV, and at 7 of 183 stable charges.", "definitions": "The two parts are nearest neighbours of their kinds of site, and an interstitial lies beside its partner or on an atom beside it. A binding energy is the separate parts' energy less the pair's, so it's positive where they attract. At a fixed charge the parts share it in the cheapest way that their counted states allow, which may leave a hole (h⁺) or an electron (e⁻) to the crystal. At a given Fermi level each has its own stable charge, and electrons come and go at that level. A neutral defect is the lowest of its neutral state and its charged ones with their carriers given to the crystal, at the band's edge or self-trapped. Each charge has the lowest sites, shape and spin that were found for it, so a level may join states on unlike sites. Levels are thermodynamic. Stable charges, structures and unlabelled values are HSE06's. A level at or just beyond an edge is of a localised state, and may lie inside the real gap, above all where HSE06's is too narrow. Another functional's values are for the same charges, from its own valence band, and may lie outside its own gap. They're left out where no such state was obtained in it, or its lowest isn't counted. A state isn't counted if a carrier has over 30% of its weight spread on the far half of the atoms, so shallow, hydrogen-like levels are missing, and such a donor or acceptor shows as charged across the gap. Nor is one in which the host breaks down at an extreme charge, by joining its anions with more holes than the parts bring or by further atoms leaving their sites, though most that have a milder charge's shape do count, as do most pairs with v_O at +2. Such states weren't searched in full. A state's energy is its cell's less the perfect cell's, with its electrons exchanged at the valence band's top and no reservoir for its atoms. Its nearest atoms are in Å from its middle. An atom's moment is the spin in its share of the cell, which can be a neighbour's dangling bond's. A small v is a vacancy.", "notes_with_values_in_HSE06_unless_they_name_another_method": ["Some of these results are doubtful; see the notes after them."], "band_gap_eV": {"HSE06": 5.69, "PBE0": 6.45, "r2SCAN": 4.59}, "binding_energies": {"at_fixed_charge": [{"reaction": "Mg_Hf(0) + Cu_i(+2) → Mg_Hf–Cu_i(+2)", "binding_eV": {"HSE06": 0.68, "PBE0": 0.67}}, {"reaction": "Mg_Hf(-1) + Cu_i(+2) → Mg_Hf–Cu_i(+1)", "binding_eV": {"HSE06": 2.06, "PBE0": 2.05, "r2SCAN": 2.33, "r2SCAN_in_the_large_cell": 2.31}}, {"reaction": "Mg_Hf(-2) + Cu_i(+2) → Mg_Hf–Cu_i(0)", "binding_eV": {"HSE06": 1.95, "PBE0": 1.96, "r2SCAN": 1.85, "r2SCAN_in_the_large_cell": 1.82}}, {"reaction": "Mg_Hf(-2) + Cu_i(+1) → Mg_Hf–Cu_i(-1)", "binding_eV": {"HSE06": 1.22, "PBE0": 1.22, "r2SCAN": 1.12, "r2SCAN_in_the_large_cell": 1.1}}, {"reaction": "Mg_Hf(-2) + Cu_i(-1) → Mg_Hf–Cu_i(-3)", "binding_eV": {"HSE06": 0.25, "PBE0": 0.26, "r2SCAN": 0.21, "r2SCAN_in_the_large_cell": 0.16}}], "by_fermi_level_in_HSE06": [{"fermi_level": "the host's own trapped hole's", "reaction": "Mg_Hf(+2) + Cu_i(+3) + 3 e⁻ → Mg_Hf–Cu_i(+2)", "doubt": "Undecided, since in HSE06 it would move by -0.9 eV with the rearranged states that aren't counted.", "binding_eV": {"HSE06": -0.35}}, {"fermi_level": "mid-gap", "reaction": "Mg_Hf(-2) + Cu_i(+1) → Mg_Hf–Cu_i(0) + e⁻", "binding_eV": {"HSE06": 1.52}}, {"fermi_level": "the conduction band's bottom", "reaction": "Mg_Hf(-2) + Cu_i(-1) → Mg_Hf–Cu_i(-3)", "binding_eV": {"HSE06": 0.25}}], "between_neutral_defects_in_HSE06": {"binding_eV": {"HSE06": 6.72}, "with_their_carriers_in_the_crystal": []}}, "stable_charges_in_HSE06": [2, 1, 0, -1, -3], "charge_transition_levels": [{"transition": "(+2/+1)", "above_valence_band_eV": {"HSE06": 0.23, "PBE0": 0.61}, "below_conduction_band_in_HSE06_eV": 5.45}, {"transition": "(+1/0)", "above_valence_band_eV": {"HSE06": 1.13, "PBE0": 1.5, "r2SCAN": 0.85, "r2SCAN_in_the_large_cell": 0.85}, "below_conduction_band_in_HSE06_eV": 4.56}, {"transition": "(0/-1)", "above_valence_band_eV": {"HSE06": 3.14, "PBE0": 3.53, "r2SCAN": 2.41, "r2SCAN_in_the_large_cell": 2.42}, "below_conduction_band_in_HSE06_eV": 2.55}, {"transition": "(-1/-3)", "above_valence_band_eV": {"HSE06": 5.33, "PBE0": 5.73, "r2SCAN": 4.47, "r2SCAN_in_the_large_cell": 4.48}, "below_conduction_band_in_HSE06_eV": 0.35}], "levels_of_metastable_charges_between": [{"transition": "(-1/-2)", "above_valence_band_eV": {"HSE06": 5.59, "r2SCAN": 4.7}, "below_conduction_band_in_HSE06_eV": 0.1}, {"transition": "(-2/-3)", "above_valence_band_eV": {"HSE06": 5.08, "r2SCAN": 4.24}, "below_conduction_band_in_HSE06_eV": 0.61}], "parts_alone": {"Mg_Hf": {"stable_charges_in_HSE06": [2, 1, 0, -2], "charge_transition_levels": [{"transition": "(+2/+1)", "above_valence_band_eV": {"HSE06": 0.16, "PBE0": 0.54}, "below_conduction_band_in_HSE06_eV": 5.53}, {"transition": "(+1/0)", "above_valence_band_eV": {"HSE06": 0.61, "PBE0": 0.99}, "below_conduction_band_in_HSE06_eV": 5.08}, {"transition": "(0/-2)", "above_valence_band_eV": {"HSE06": 1.32, "PBE0": 1.7, "r2SCAN": 0.48, "r2SCAN_in_the_large_cell": 0.48}, "below_conduction_band_in_HSE06_eV": 4.37}], "levels_of_metastable_charges_between": [{"transition": "(0/-1)", "above_valence_band_eV": {"HSE06": 1.61, "PBE0": 1.99, "r2SCAN": 0.58, "r2SCAN_in_the_large_cell": 0.6}, "below_conduction_band_in_HSE06_eV": 4.08}, {"transition": "(-1/-2)", "above_valence_band_eV": {"HSE06": 1.03, "PBE0": 1.42, "r2SCAN": 0.37, "r2SCAN_in_the_large_cell": 0.36}, "below_conduction_band_in_HSE06_eV": 4.66}]}, "Cu_i": {"stable_charges_in_HSE06": [3, 2, 1, -1], "charge_transition_levels": [{"transition": "(+3/+2)", "above_valence_band_eV": {"HSE06": 0.58, "PBE0": 0.96, "r2SCAN": 0.31, "r2SCAN_in_the_large_cell": 0.33}, "below_conduction_band_in_HSE06_eV": 5.1}, {"transition": "(+2/+1)", "above_valence_band_eV": {"HSE06": 2.4, "PBE0": 2.79, "r2SCAN": 1.68, "r2SCAN_in_the_large_cell": 1.69}, "below_conduction_band_in_HSE06_eV": 3.28}, {"transition": "(+1/-1)", "above_valence_band_eV": {"HSE06": 4.85, "PBE0": 5.25, "r2SCAN": 4.02, "r2SCAN_in_the_large_cell": 4.01}, "below_conduction_band_in_HSE06_eV": 0.84}], "levels_of_metastable_charges_between": [{"transition": "(+1/0)", "above_valence_band_eV": {"HSE06": 5.0, "PBE0": 5.4, "r2SCAN": 4.15, "r2SCAN_in_the_large_cell": 4.14}, "below_conduction_band_in_HSE06_eV": 0.69}, {"transition": "(0/-1)", "above_valence_band_eV": {"HSE06": 4.71, "PBE0": 5.1, "r2SCAN": 3.88, "r2SCAN_in_the_large_cell": 3.87}, "below_conduction_band_in_HSE06_eV": 0.98}]}}, "states": [{"method": "HSE06", "charge": 2, "stable_for_fermi_levels_eV": [0.0, 0.23], "net_spin_μB": 1, "structure": "One Mg lies 0.37 Å from a 7-fold site of Hf, with 7 O at 2.01 to 2.44 Å and 1 Cu at 2.49 Å. One Cu lies between the sites, with 4 O at 1.80 to 1.84 Å, 1 Mg at 2.49 Å and 1 Hf at 2.65 Å. Those two atoms are 2.49 Å apart. Its largest moments, in μB, are 0.81 on O.", "energy_eV": {"HSE06": 7177.534}, "of_which_Kumagai_Oba_correction_eV": 0.226, "nearest_atoms": ["Mg 0.93 0.07 -0.83", "Cu -0.93 -0.07 0.83", "O -1.08 -0.88 -0.78", "O -0.52 1.51 0.06", "O -1.45 -1.62 1.65", "O -0.97 0.72 2.48", "O 1.80 -1.41 -1.86", "O 2.26 1.33 -1.68", "O -0.14 0.82 -2.53", "O 1.31 -1.29 0.81", "O 1.86 1.28 1.07", "Hf -2.92 -0.27 2.55", "O -3.36 1.18 1.05", "Hf 0.31 2.39 1.98", "Hf -2.31 -2.52 -0.18"], "next_state_found": {"method": "HSE06", "higher_by_eV": {"HSE06": 0.17}, "net_spin_μB": 1, "structure": "One Mg lies 0.39 Å from a 7-fold site of Hf, with 7 O at 2.02 to 2.60 Å and 1 Cu at 2.51 Å. One Cu lies between the sites, with 4 O at 1.79 to 1.83 Å, 1 Mg at 2.51 Å and 1 Hf at 2.65 Å. Those two atoms are 2.51 Å apart. Its largest moments, in μB, are 0.78 on O."}}, {"method": "HSE06", "charge": 1, "stable_for_fermi_levels_eV": [0.23, 1.13], "net_spin_μB": 0, "structure": "One Mg lies 0.38 Å from a 7-fold site of Hf, with 7 O at 2.02 to 2.59 Å and 1 Cu at 2.51 Å. One Cu lies between the sites, with 4 O at 1.79 to 1.83 Å, 1 Mg at 2.51 Å and 1 Hf at 2.65 Å. Those two atoms are 2.51 Å apart.", "energy_eV": {"HSE06": 7177.766}, "of_which_Kumagai_Oba_correction_eV": 0.027, "nearest_atoms": ["Mg 0.87 0.08 -0.90", "Cu -0.87 -0.08 0.90", "O -0.49 1.51 0.16", "O -1.03 -0.87 -0.71", "O -1.42 -1.63 1.69", "O -0.94 0.70 2.55", "O 1.83 -1.44 -1.82", "O 2.33 1.29 -1.62", "O -0.06 0.80 -2.55", "O 1.34 -1.30 0.85", "O 1.90 1.29 1.15", "Hf -2.90 -0.29 2.60", "O -3.32 1.17 1.09", "Hf 0.34 2.37 2.03"], "next_state_found": {"method": "HSE06", "higher_by_eV": {"HSE06": 0.7}, "net_spin_μB": 2, "structure": "One Cu lies between the sites, with 4 O at 1.90 to 1.95 Å, 1 Mg at 2.44 Å and 1 Hf at 2.64 Å. One Mg lies 0.36 Å from a 7-fold site of Hf, with 7 O at 2.01 to 2.50 Å and 1 Cu at 2.44 Å. Those two atoms are 2.44 Å apart. Its largest moments, in μB, are 0.77 on O, 0.66 on Cu, 0.17 on O and 0.10 on O."}}, {"method": "HSE06", "charge": 0, "stable_for_fermi_levels_eV": [1.13, 3.14], "net_spin_μB": 1, "structure": "One Cu lies between the sites, with 5 O at 1.90 to 2.42 Å, 1 Mg at 2.46 Å and 1 Hf at 2.65 Å. One Mg lies 0.40 Å from a 7-fold site of Hf, with 6 O at 2.01 to 2.32 Å and 1 Cu at 2.46 Å. Those two atoms are 2.46 Å apart. Its largest moments, in μB, are 0.66 on Cu.", "energy_eV": {"HSE06": 7178.896}, "of_which_Kumagai_Oba_correction_eV": 0, "nearest_atoms": ["Cu -0.81 0.10 0.92", "Mg 0.81 -0.10 -0.92", "O -0.49 -1.61 0.17", "O -1.07 0.91 -0.79", "O -1.48 1.71 1.76", "O -0.96 -0.74 2.67", "O -0.09 -0.82 -2.57", "O 1.80 1.43 -1.81", "O 2.30 -1.30 -1.61", "O 1.30 1.29 0.87", "O 1.89 -1.30 1.17", "Hf -2.86 0.28 2.59", "O -3.34 -1.18 1.10", "Hf 0.29 -2.36 2.04", "Hf -2.28 2.47 -0.14"]}, {"method": "HSE06", "charge": -1, "stable_for_fermi_levels_eV": [3.14, 5.33], "net_spin_μB": 0, "structure": "One Cu lies between the sites, with 5 O at 2.05 to 2.16 Å, 1 Mg at 2.39 Å and 1 Hf at 2.71 Å. One Mg lies 0.38 Å from a 7-fold site of Hf, with 6 O at 1.98 to 2.41 Å and 1 Cu at 2.39 Å. Those two atoms are 2.39 Å apart.", "energy_eV": {"HSE06": 7182.037}, "of_which_Kumagai_Oba_correction_eV": 0.151, "nearest_atoms": ["Cu -0.59 0.21 1.02", "Mg 0.59 -0.21 -1.02", "O -0.23 -0.90 -2.68", "O -1.68 1.78 1.77", "O 2.15 -1.37 -1.68", "O 1.19 1.24 0.82", "O 1.67 1.35 -1.87", "O -1.12 -0.90 2.72", "O -1.20 0.89 -0.95", "O -0.60 -1.71 0.09", "O 1.80 -1.38 1.11", "Hf -2.89 0.20 2.47", "Hf 0.15 -2.39 1.95", "Hf 0.13 2.82 2.00", "O 0.73 1.32 3.41"], "next_state_found": {"method": "HSE06", "higher_by_eV": {"HSE06": 0.3}, "net_spin_μB": 0, "structure": "One Mg lies on a 7-fold site of Hf, with 7 O at 1.94 to 2.53 Å and 1 Cu at 2.56 Å. One Cu lies between the sites, with 4 O at 1.93 to 2.19 Å, 1 Mg at 2.56 Å and 3 Hf at 2.68 to 2.76 Å. Those two atoms are 2.56 Å apart."}}, {"method": "HSE06", "charge": -2, "stable_for_fermi_levels_eV": null, "net_spin_μB": 1, "structure": "One Mg lies on a 7-fold site of Hf, with 7 O at 2.08 to 2.53 Å and 1 Cu at 2.52 Å. One Cu lies between the sites, with 3 O at 1.92 to 2.40 Å, 1 Mg at 2.52 Å and 3 Hf at 2.60 to 2.79 Å. Those two atoms are 2.52 Å apart. Its largest moments, in μB, are 0.26 on Cu, 0.17 on Hf and 0.10 on Hf.", "energy_eV": {"HSE06": 7187.627}, "of_which_Kumagai_Oba_correction_eV": 0.452}, {"method": "HSE06", "charge": -3, "stable_for_fermi_levels_eV": [5.33, 5.69], "net_spin_μB": 0, "structure": "One Mg lies 0.30 Å from a 7-fold site of Hf, with 7 O at 2.08 to 2.55 Å and 1 Cu at 2.51 Å. One Cu lies between the sites, with 4 O at 1.94 to 2.51 Å, 1 Mg at 2.51 Å and 3 Hf at 2.57 to 2.76 Å. Those two atoms are 2.51 Å apart.", "energy_eV": {"HSE06": 7192.705}, "of_which_Kumagai_Oba_correction_eV": 0.919, "nearest_atoms": ["Mg 1.16 -0.05 -0.48", "Cu -1.16 0.05 0.48", "O -0.09 1.66 0.41", "O -0.47 -1.33 -0.81", "O 2.21 -1.52 -1.51", "O 2.65 1.21 -1.27", "O 0.28 0.73 -2.23", "O 1.70 -1.40 1.18", "O -2.50 1.24 -1.25", "O -3.12 1.27 1.46", "O 2.24 1.20 1.47", "Hf -1.88 -2.41 0.25", "Hf -2.34 -0.34 2.73", "O -1.22 -2.03 2.23", "O -0.60 0.75 3.08", "Hf -1.87 2.70 0.21", "Hf -4.00 0.06 -0.19", "Hf -1.38 -0.39 -2.44"], "next_state_found": {"method": "HSE06", "higher_by_eV": {"HSE06": 0.14}, "net_spin_μB": 0, "structure": "One O lies between the sites, with 3 Hf at 2.07 to 2.18 Å and 4 O at 2.35 to 2.68 Å. One Mg lies 0.31 Å from a 7-fold site of Hf, with 6 O at 2.05 to 2.28 Å and 1 Cu at 2.51 Å. One Cu lies between the sites, with 3 O at 1.92 to 2.48 Å, 1 Mg at 2.51 Å and 4 Hf at 2.64 to 2.80 Å. A 3-fold site of O is empty, 1.47 Å from the O, 2.32 Å from the Mg and 1.44 Å from the Cu."}}, {"method": "HSE06", "charge": -5, "stable_for_fermi_levels_eV": null, "net_spin_μB": 0, "structure": "One Cu lies between the sites, with 2 O at 1.95 to 2.24 Å and 5 Hf at 2.42 to 2.79 Å. One Mg lies on a 7-fold site of Hf, with 7 O at 2.02 to 2.52 Å. Those two atoms are 3.16 Å apart.", "energy_eV": {"HSE06": 7205.438}, "of_which_Kumagai_Oba_correction_eV": 2.281}], "search": {"charges_tried": [-5, -4, -3, -2, -1, 0, 1, 2], "r2SCAN_relaxations_in_the_small_cell": 476, "r2SCAN_relaxations_in_the_main_cell": 48, "HSE06_relaxations": 29}, "host_crystal": {"lattice": "relaxed in r²SCAN", "primitive_cell_Å": ["5.1140 0.0000 -0.0063", "0.0000 5.1815 0.0000", "-0.8642 0.0000 5.2243"], "atoms_Å": ["Hf 0.8923 0.2168 1.5230", "Hf 3.3574 4.9648 3.6950", "Hf 3.7896 2.8075 1.0828", "Hf 0.4602 2.3740 4.1351", "O -0.1845 3.8465 2.7241", "O 4.4343 1.3350 2.4938", "O 4.0022 1.2557 5.1060", "O 0.2476 3.9258 0.1120", "O 1.6318 0.8613 3.4243", "O 2.6180 4.3202 1.7937", "O 2.1859 3.4521 4.4058", "O 2.0639 1.7294 0.8121"], "static_permittivity_in_r2SCAN_xx_yy_zz": [19.8, 18.3, 15.0], "supercells": {"small": {"atoms": 96, "nearest_image_Å": 10.6}, "main": {"atoms": 144, "nearest_image_Å": 12.4, "matrix": [[-1, 2, -1], [1, 2, 1], [2, -1, -1]], "k_point": [0.23, -0.23, -0.208]}, "large": {"atoms": 288, "nearest_image_Å": 15.9}}}, "notes_on_the_results": {"notes_with_values_in_HSE06_unless_they_name_another_method": ["Mg_Hf(+2) has more bonds between the host's anions than at -2, so its further holes may be held by the rearranged host as much as by the defect.", "Mg_Hf(+1) has more bonds between the host's anions than at -2, so its further holes may be held by the rearranged host as much as by the defect.", "Mg_Hf(+1) has a state in which atoms of the host have joined or left their sites to take the further holes, which isn't counted. It would lie under the less positive charges for a Fermi level below 0.79 eV. The state that is given lies 0.19 eV above it.", "Mg_Hf(+2) has a state in which atoms of the host have joined or left their sites to take the further holes, which isn't counted. It would lie under the less positive charges for a Fermi level below 0.81 eV. The state that is given lies 0.86 eV above it.", "In HSE06 the host traps a hole by itself, 0.10 eV from the band's edge, so a further one that a defect holds no more than 0.05 eV deeper isn't counted."]}, "run_times": ["search of many r²SCAN relaxations, four at a time, in the small cell, 12 runs (96 to 97 atoms): 1,734 to 4,094 s each on 16 vCPUs (AMD EPYC).", "r²SCAN relaxation, in the main cell, 49 runs: 79 to 653 s each on 8 vCPUs (AMD EPYC, Intel Xeon).", "HSE06 band edges, in the primitive cell (12 atoms): 17 s on 32 vCPUs (AMD EPYC).", "r²SCAN band edges, in the primitive cell, 2 runs (12 atoms): 8 to 42 s each on 32 vCPUs (AMD EPYC).", "HSE06 relaxation, in the main cell, 30 runs: 7 to 38 s each on one H100.", "r²SCAN relaxation, in the large cell: 94 s on 32 vCPUs (AMD EPYC).", "r²SCAN relaxation, in the large cell, 5 runs: 7 to 17 s each on one H100.", "PBE0 relaxation, in the main cell, 6 runs: 7 to 19 s each on one H100.", "PBE0 band edges, in the primitive cell (12 atoms): 15 s on 32 vCPUs (AMD EPYC)."]}